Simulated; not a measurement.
{"material": "amorphous SiO₂/largely crystalline HfO₂ with an oxide layer of 75% Sc and 25% La", "family": "dipole layers between amorphous silica and largely crystalline hafnia", "design": {"dopant": "La", "codopant": "Sc", "share": 75}, "added_cations_1e14_per_cm2": {"La": 1.81, "Sc": 5.44}, "method": "Learned potentials made this structure. NEP89 quenched the two films, and PET-MAD relaxed them, and then, with every mass set to 25 u, melted the middle of the stack at 5000 K, held it at 3200 K for 4.5 ps, cooled it to 1400 K in 9 ps and then to 100 K, and relaxed it. r²SCAN at 500 eV (PAW, Γ point, dipole correction) then relaxed it for up to 12 steps, towards 0.12 eV/Å. Atoms tagged 0 stayed where the potentials put them, and those tagged 2 moved as one body. The undoped stacks' and crystalline oxides' values were calculated beforehand in the DFT code, with the same PAW files. A threshold shift is the vacuum step of a blank, which is the same stack with a layer of HfO₂, less this stack's.", "check_against_measurements": "This method missed its check: for six elements, differences between mean shifts were 0.32 V off, where 0.25 was allowed and predicting no change gives 0.44. That supports a large change's direction, and not its size. The other quantities are unchecked. Measured with Sc alone, in other stacks: −0.05 V for a whole film of its oxide, with fixed charge taken out (Adachi et al., ECS Transactions 11(4), 157, 2007).", "limits": "There is no silicon channel, gate metal or fixed charge, and the layer was put at the interface by hand. The potentials have no explicit long-range electrostatics. PET-MAD's energies favour large dipoles more than r²SCAN's do, so it probably exaggerates differences between layers. The slab's free faces can set its gap. The melt's height is fixed by an assumed volume for each oxide, which the added thickness mostly repeats.", "note": "This is one small glass. Its step scatters from glass to glass by 0.6 to 1.2 V, depending on the layer, so only the mean of many is a prediction. A state's shares are as the DFT code divides it among the atoms, and another division would give other shares.", "zero_of_the_shifts": "The blank only adds HfO₂ to HfO₂, which should shift nothing, yet its vacuum step lies 0.26 ± 0.05 V from that of the stack with no layer, for an unknown cause. So the zero of these shifts is unsure by about that much, and those from the blank were mostly more negative than the measured ones.", "threshold_shift_of_all_cells_V": {"mean": -0.344, "standard_error": 0.061, "cells": 128, "mean_from_the_stack_with_no_layer": -0.079}, "r2SCAN": {"vacuum_step_hafnia_less_silica_eV": -1.16, "slab_gap_eV": 4.197, "highest_filled_state_shares": {"Si": 0.0, "O": 0.94, "Hf": 0.02, "Sc": 0.04, "La": 0.0}, "lowest_empty_state_shares": {"Si": 0.0, "O": 0.39, "Hf": 0.6, "Sc": 0.01, "La": 0.0}, "threshold_shift_V": -0.932, "largest_force_left_eV_per_angstrom": 0.699, "dopants": {"La": {"effective_coordination_number": 6.4, "oxygen_bond_angstrom": 2.484, "share_of_its_oxygens_on_Si": 0.55, "share_of_its_oxygens_on_Hf": 0.64}, "Sc": {"effective_coordination_number": 4.8, "oxygen_bond_angstrom": 2.065, "share_of_its_oxygens_on_Si": 0.3, "share_of_its_oxygens_on_Hf": 0.61}}, "Si_O_Si_bridges": 42, "oxygens_on_one_Si": 12, "O_O_bonds": 0}, "structure_from_the_learned_potentials": {"cell_angstrom": [10.5, 10.5, 29.0], "elements": "Si O Si Si Si O O O O Si O O Si O O O O O Si O O Si O O Si Si O Si O Si O O O O Si O O Si O Si O O O Si Si O Si Si Si O Si O O O Si O O O O O O O O Si O O O O O Si O O O Hf Hf Hf Hf Hf Hf O Hf O Hf O O O O O Hf Hf O O O O Hf O O O Hf O O O O O Hf O O O O Hf Hf Hf Hf O O O O O O O O Hf O Hf O O O Hf O O O O Hf O O O O Hf O Hf O O Hf O O Sc Sc O La Sc Sc O Sc O O Sc O O La O O O O O", "tags": "11110110001110111110001100100110001001000111100100111100011001000011011112122121111121212221122221111212121121221211221111211221112211222222122211111111111111111111", "positions_angstrom": [[8.89, 8.436, 12.13], [9.449, 9.968, 12.086], [6.089, 7.61, 11.716], [2.746, 8.008, 9.425], [8.864, 7.868, 6.442], [10.336, 1.831, 11.821], [2.272, 7.965, 11.012], [5.533, 2.681, 6.779], [7.373, 4.471, 6.139], [2.384, 2.802, 8.995], [2.792, 7.497, 13.42], [9.215, 3.784, 10.416], [5.27, 4.63, 11.86], [10.433, 10.126, 8.67], [2.835, 10.093, 12.95], [8.745, 1.066, 9.906], [9.034, 7.962, 10.549], [3.23, 1.665, 9.797], [7.918, 7.405, 9.495], [9.747, 3.645, 5.49], [7.304, 3.575, 8.583], [9.928, 2.061, 5.87], [6.039, 6.045, 12.247], [1.655, 7.289, 16.178], [4.35, 5.27, 8.899], [6.373, 3.944, 7.29], [9.692, 7.609, 13.236], [0.784, 9.171, 7.658], [3.167, 4.187, 8.78], [3.659, 3.871, 14.318], [0.876, 4.252, 11.961], [6.188, 0.344, 5.76], [8.029, 0.079, 7.606], [1.421, 7.861, 8.344], [0.124, 3.257, 11.015], [2.064, 2.247, 7.532], [4.922, 0.519, 8.113], [6.032, 1.504, 12.079], [10.311, 8.581, 6.521], [8.949, 4.845, 6.272], [3.718, 6.763, 8.979], [3.965, 4.533, 12.825], [7.297, 8.363, 12.507], [8.539, 4.459, 9.131], [4.278, 0.435, 9.589], [1.906, 10.106, 6.975], [2.13, 1.106, 6.398], [9.017, 0.898, 11.489], [5.07, 1.144, 6.613], [5.334, 5.141, 7.631], [3.137, 8.642, 12.319], [3.517, 9.469, 9.484], [5.386, 0.705, 10.77], [7.913, 5.817, 9.67], [7.746, 10.481, 6.0], [3.649, 1.097, 5.815], [9.071, 6.394, 5.767], [5.031, 4.879, 10.29], [5.0, 3.846, 15.225], [9.815, 1.931, 7.5], [0.899, 1.515, 5.4], [3.058, 2.353, 14.161], [9.45, 4.824, 7.829], [9.256, 0.728, 8.438], [8.181, 7.773, 7.927], [7.981, 8.925, 5.56], [10.013, 3.908, 17.477], [4.718, 8.402, 11.968], [8.751, 1.072, 5.283], [0.248, 10.476, 16.554], [6.458, 7.801, 10.116], [0.978, 2.943, 9.706], [1.623, 1.131, 20.082], [7.029, 9.121, 23.288], [1.35, 5.037, 16.577], [8.779, 6.537, 22.189], [5.277, 1.285, 22.186], [2.146, 2.25, 18.412], [5.277, 6.534, 22.19], [5.017, 6.459, 16.154], [7.11, 5.278, 19.53], [3.942, 3.233, 18.801], [8.743, 2.429, 18.249], [5.499, 0.861, 13.447], [1.776, 10.416, 23.657], [10.415, 5.513, 15.218], [0.032, 5.128, 21.71], [1.739, 6.362, 20.067], [0.028, 9.124, 23.289], [1.777, 6.535, 22.193], [0.025, 10.378, 21.705], [1.517, 3.85, 19.527], [6.639, 3.703, 18.117], [3.526, 10.373, 21.702], [0.028, 3.872, 23.291], [7.029, 2.398, 21.899], [1.776, 2.722, 23.714], [5.334, 0.904, 20.028], [5.554, 8.091, 17.244], [9.361, 10.129, 15.82], [1.821, 9.067, 19.795], [8.779, 7.973, 23.716], [0.098, 6.339, 17.964], [5.277, 10.414, 23.659], [7.301, 10.118, 19.673], [0.029, 7.654, 21.898], [1.455, 0.345, 15.56], [5.725, 8.977, 19.17], [8.776, 10.414, 23.663], [3.774, 9.877, 19.578], [8.779, 1.286, 22.188], [3.528, 9.121, 23.287], [0.109, 10.216, 19.582], [1.778, 7.975, 23.717], [3.485, 0.706, 18.145], [7.265, 0.874, 18.09], [7.03, 10.371, 21.703], [3.527, 7.648, 21.901], [3.641, 8.348, 18.144], [8.754, 6.331, 20.094], [8.933, 9.091, 19.423], [6.227, 4.885, 16.4], [0.028, 2.406, 21.896], [3.357, 4.986, 19.6], [0.512, 9.219, 17.61], [7.029, 7.648, 21.9], [8.775, 5.164, 23.66], [1.773, 7.619, 18.282], [8.914, 1.141, 20.02], [0.054, 1.123, 17.842], [5.278, 2.722, 23.713], [3.524, 5.121, 21.707], [10.354, 5.078, 19.548], [5.203, 5.89, 19.996], [7.026, 5.122, 21.705], [3.527, 2.399, 21.899], [5.276, 5.163, 23.663], [3.527, 3.87, 23.29], [8.78, 2.722, 23.716], [1.775, 1.287, 22.185], [5.422, 1.055, 16.238], [5.278, 7.973, 23.713], [7.028, 3.87, 23.288], [1.778, 5.165, 23.67], [5.928, 3.148, 11.966], [7.347, 0.448, 16.037], [5.311, 1.832, 18.121], [1.979, 3.171, 16.712], [0.947, 6.089, 13.16], [4.146, 0.374, 14.76], [3.381, 7.3, 15.283], [7.177, 8.915, 16.495], [9.282, 3.779, 15.445], [2.842, 5.771, 17.846], [8.18, 2.316, 16.261], [1.251, 1.462, 13.859], [4.436, 8.985, 15.618], [7.655, 1.333, 12.189], [9.109, 7.444, 16.202], [10.48, 2.702, 14.395], [6.945, 6.427, 17.834], [7.823, 5.271, 15.423], [8.693, 3.852, 19.688], [2.632, 5.052, 14.885]]}, "structure_after_r2SCAN": {"cell_angstrom": [10.5, 10.5, 29.0], "elements": "Si O Si Si Si O O O O Si O O Si O O O O O Si O O Si O O Si Si O Si O Si O O O O Si O O Si O Si O O O Si Si O Si Si Si O Si O O O Si O O O O O O O O Si O O O O O Si O O O Hf Hf Hf Hf Hf Hf O Hf O Hf O O O O O Hf Hf O O O O Hf O O O Hf O O O O O Hf O O O O Hf Hf Hf Hf O O O O O O O O Hf O Hf O O O Hf O O O O Hf O O O O Hf O Hf O O Hf O O Sc Sc O La Sc Sc O Sc O O Sc O O La O O O O O", "tags": "11110110001110111110001100100110001001000111100100111100011001000011011112122121111121212221122221111212121121221211221111211221112211222222122211111111111111111111", "positions_angstrom": [[8.645, 8.567, 12.083], [9.144, 10.079, 12.05], [5.974, 7.522, 11.653], [2.739, 8.0, 9.378], [8.864, 7.868, 6.442], [10.269, 1.805, 11.779], [2.128, 7.932, 10.899], [5.533, 2.681, 6.779], [7.373, 4.471, 6.139], [2.384, 2.802, 8.995], [2.399, 7.635, 13.317], [9.259, 3.867, 10.43], [5.102, 4.677, 11.844], [10.433, 10.126, 8.67], [2.921, 10.122, 12.589], [8.704, 1.152, 9.856], [8.932, 7.99, 10.566], [3.203, 1.648, 9.778], [7.867, 7.404, 9.476], [9.747, 3.645, 5.49], [7.304, 3.575, 8.583], [9.928, 2.061, 5.87], [6.032, 5.983, 12.23], [0.739, 7.597, 15.741], [4.35, 5.27, 8.899], [6.373, 3.944, 7.29], [9.441, 7.833, 13.254], [0.784, 9.171, 7.658], [3.167, 4.187, 8.78], [3.202, 4.131, 14.074], [0.797, 4.064, 12.19], [6.188, 0.344, 5.76], [8.029, 0.079, 7.606], [1.421, 7.861, 8.344], [0.116, 3.235, 11.048], [2.064, 2.247, 7.532], [4.922, 0.519, 8.113], [5.902, 1.554, 12.093], [10.311, 8.581, 6.521], [8.949, 4.845, 6.272], [3.718, 6.763, 8.979], [3.687, 4.805, 12.627], [7.069, 8.405, 12.462], [8.536, 4.467, 9.127], [4.252, 0.422, 9.588], [1.906, 10.106, 6.975], [2.13, 1.106, 6.398], [8.872, 1.023, 11.456], [5.07, 1.144, 6.613], [5.334, 5.141, 7.631], [3.01, 8.6, 12.183], [3.515, 9.45, 9.468], [5.317, 0.698, 10.802], [7.912, 5.826, 9.66], [7.746, 10.481, 6.0], [3.649, 1.097, 5.815], [9.071, 6.394, 5.767], [5.077, 4.863, 10.25], [4.462, 4.114, 15.07], [9.815, 1.931, 7.5], [0.899, 1.515, 5.4], [2.709, 2.591, 13.885], [9.45, 4.824, 7.829], [9.256, 0.728, 8.438], [8.181, 7.773, 7.927], [7.981, 8.925, 5.56], [9.177, 4.234, 17.01], [4.526, 8.132, 11.855], [8.751, 1.072, 5.283], [-0.58, 10.831, 16.122], [6.386, 7.748, 10.063], [1.017, 3.021, 9.762], [0.785, 1.544, 19.618], [6.229, 9.462, 22.851], [0.541, 5.242, 16.24], [7.979, 6.878, 21.752], [4.477, 1.626, 21.75], [1.339, 2.537, 17.908], [4.477, 6.876, 21.753], [4.382, 6.758, 15.85], [6.336, 5.614, 19.172], [3.104, 3.587, 18.268], [7.903, 2.798, 17.822], [5.522, 0.876, 13.511], [0.976, 10.757, 23.221], [9.85, 5.613, 14.722], [-0.768, 5.469, 21.273], [0.963, 6.7, 19.624], [-0.772, 9.465, 22.852], [0.977, 6.876, 21.757], [-0.775, 10.719, 21.268], [0.712, 4.256, 18.828], [5.88, 4.053, 17.831], [2.726, 10.714, 21.266], [-0.772, 4.212, 22.854], [6.229, 2.739, 21.462], [0.976, 3.063, 23.277], [4.529, 1.25, 19.59], [4.938, 8.442, 16.877], [8.576, 10.532, 15.314], [1.01, 9.444, 19.338], [7.979, 8.314, 23.279], [-0.686, 6.633, 17.535], [4.477, 10.755, 23.222], [6.507, 10.502, 19.228], [-0.771, 7.995, 21.462], [0.687, 0.698, 15.203], [4.926, 9.324, 18.771], [7.976, 10.755, 23.226], [2.987, 10.195, 19.118], [7.979, 1.627, 21.752], [2.728, 9.462, 22.85], [-0.719, 10.585, 19.149], [0.978, 8.316, 23.28], [2.686, 1.021, 17.714], [6.493, 1.229, 17.652], [6.23, 10.712, 21.266], [2.727, 7.988, 21.464], [2.827, 8.646, 17.669], [7.981, 6.686, 19.686], [8.134, 9.448, 19.084], [5.644, 5.278, 16.113], [-0.772, 2.747, 21.459], [2.579, 5.35, 19.11], [-0.352, 9.544, 17.159], [6.229, 7.989, 21.463], [7.975, 5.505, 23.224], [0.936, 7.974, 17.861], [8.1, 1.499, 19.608], [-0.801, 1.456, 17.4], [4.478, 3.063, 23.276], [2.724, 5.462, 21.27], [9.544, 5.428, 19.14], [4.395, 6.234, 19.564], [6.226, 5.463, 21.268], [2.727, 2.74, 21.463], [4.476, 5.504, 23.226], [2.727, 4.211, 22.854], [7.98, 3.063, 23.279], [0.975, 1.628, 21.748], [4.644, 1.287, 15.907], [4.478, 8.314, 23.277], [6.228, 4.211, 22.852], [0.978, 5.506, 23.233], [5.598, 3.163, 12.101], [6.565, 0.826, 15.454], [4.548, 2.182, 17.661], [1.018, 3.277, 16.086], [0.627, 6.252, 12.851], [3.588, 0.539, 14.353], [2.648, 7.548, 15.277], [6.489, 9.272, 16.083], [8.411, 4.151, 15.015], [2.091, 6.152, 17.34], [7.201, 2.807, 15.875], [0.601, 2.334, 13.993], [3.76, 9.236, 15.296], [7.516, 1.581, 12.046], [8.568, 7.831, 15.584], [9.33, 2.945, 13.937], [6.23, 6.791, 17.539], [7.181, 5.812, 15.083], [7.946, 4.193, 19.303], [2.06, 5.224, 14.61]]}, "run_times": ["melt and quench of 2 cells with the learned potential PET-MAD, 64 runs (164 atoms): 1,986 to 5,424 s each on 4 vCPUs (AMD EPYC, Intel Xeon).", "r²SCAN relaxation, 128 runs (164 atoms): 110 to 802 s each on 16 vCPUs (AMD EPYC, Intel Xeon).", "HSE06 single point, 4 runs (164 atoms): 373 to 626 s each on 16 vCPUs (AMD EPYC, Intel Xeon)."]}